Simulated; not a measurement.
{"formula": "ScMg2Au", "space_group": "Cmcm", "property": "Mössbauer parameters", "of": {"nucleus": "197Au"}, "method": {"name": "r²SCAN", "program": "dft", "known_error": "Those of linear gold(I) were 11 to 38% too small, and those of square-planar gold(III) up to 1.9 mm/s off, most of all where the measured one is near zero."}, "notes": ["Spin–orbit coupling is left out, which can move the gradients at and beside Au. In our tests it moved some heavy elements' by next to nothing, and Bi's in Bi₂Se₃ by over half.", "The line was fitted to shifts from −1.47 to +2.45 mm/s, so one outside that range may be further off."], "values": {"sites": {"Au": {"isomer_shift_mm_per_s": null, "quadrupole_splitting_mm_per_s": 1.49, "Vzz_1e21_V_per_m2": 14.0, "asymmetry": 0.09, "Vzz_axis": "along a"}}}, "structure": {"cell": {"a": 3.915, "b": 10.204, "c": 8.375}, "sites": [["Sc", "4c", 0, 0.0558, 0.25], ["Mg", "8f", 0, 0.3585, 0.0518], ["Au", "4c", 0, 0.7582, 0.25]], "relaxed_in": "r²SCAN", "starting_structure": "a calculated one from the Alexandria database"}, "ground_state": {"method": "r²SCAN", "program": "dft", "energy_above_hull_meV_per_atom": 40, "magnetic_order": "none"}, "notes_on_the_results": {"notes": ["The parameters are for atoms at rest. Velocities are for the γ ray of 77.3 keV. The splitting has the sign of eQVzz, for the ground level's tabulated quadrupole moment Q of +547 mb (Stone, IAEA, INDC(NDS)-0833, 2021).", "At Au the isomer shift comes out as +6.42 mm/s.", "By Löwdin's projections in the DFT code, Au's d orbitals hold 9.73 electrons, and dxy + dx²−y² − (dxz + dyz)/2 − dz² is 0.00, with z along the axis of Vzz. These counts move charge from anions to cations, so they compare only between sites with like neighbours, and to about 0.03 electron. A positive imbalance makes Vzz more positive, but uneven p orbitals, which aren't counted, often outweigh it.", "The isomer shift is against a source in Pt, from the density at the nucleus by a straight line that is fitted to the measured shifts of 12 sites. It misses those by nearly a fifth of their range, so the shift isn't given as a value."]}, "run_times": {"this_property": ["r²SCAN single point with electric field gradients (8 atoms, 2,520 k-points): 3.5 min on 4 vCPUs (Intel Xeon).", "r²SCAN single point with electric field gradients on a coarser k-mesh as a check (8 atoms, 1,152 k-points): 45 s on 4 vCPUs (Intel Xeon).", "r²SCAN single point (8 atoms, 600 k-points): 55 s on 4 vCPUs (Intel Xeon).", "Together these used 21 vCPU-minutes."]}}